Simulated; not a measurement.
{"formula": "TlAg2UCl8", "space_group": "P-1", "property": "magnetic ground state among collinear orders", "method": {"name": "r²SCAN+U (U = 1 eV on uranium)", "program": "dft", "known_error": "On oxides and halides of Ce and uranium we have tested it on only two measured magnets, which are too few to give its error."}, "notes": ["The moments are spins alone, and a site's is that within a sphere whose radius is about 0.4 of its atom's shortest bond.", "A label such as Cl1 counts that element's sites, in the structure's order.", "The values with spin–orbit coupling rest on a further run, with no atom moved and the spins started along c. All the others leave it out. A small change in an actinide's spin doesn't show that the coupling matters little.", "The moments on uranium are the spins alone, without the orbital moment, which opposes the spin and is usually as large or larger. The real moments on uranium, and their order, may be quite different, or they may vanish.", "In our tests on UO₂, CeO₂ and CeF₃, the gap in r²SCAN+U was about 1 to 3 eV too narrow (against the measured gaps in Chen and Kaltsoyannis, J. Phys. Chem. C 126, 11426, 2022; Lukens et al., Chemical Science, 2023; and Itoh et al., Journal of Luminescence, 2009).", "With spin–orbit coupling a gap in r²SCAN+U is usually too narrow, so it needn't be nearer the real one than the gap without."], "caution": "Some of these results are doubtful; see the notes after them.", "values": {"magnetic_order": "ferromagnetic", "kind_of_order_is_decided_in_this_method": false, "net_moment_μB_per_formula_unit": 1.0, "magnetisation_T": 0.031, "site_moments_μB": {"U": 1.14, "Cl1": -0.04, "Cl2": -0.05, "Cl3": -0.04}, "with_spin_orbit": {"sizes_of_spin_moments_μB": {"U": 1.04}, "net_spin_moment_μB_per_formula_unit": 0.94}, "without_it_on_the_same_k_points": {"sizes_of_spin_moments_μB": {"U": 1.14}, "net_spin_moment_μB_per_formula_unit": 1.0}}, "structure": {"cell": {"a": 6.267, "b": 6.942, "c": 9.302, "alpha": 110.74, "beta": 92.59, "gamma": 98.28}, "sites": [["Tl", "1a", 0, 0, 0], ["Ag", "2i", 0.4719, 0.326, 0.8171], ["U", "1b", 0, 0, 0.5], ["Cl", "2i", 0.0972, 0.7474, 0.2439], ["Cl", "2i", 0.1524, 0.8021, 0.649], ["Cl", "2i", 0.3636, 0.2395, 0.5337], ["Cl", "2i", 0.4627, 0.2663, 0.065]], "relaxed_in": "r²SCAN+U (U = 1 eV on uranium)", "starting_structure": "a calculated one from the Alexandria database"}, "ground_state": {"method": "r²SCAN+U", "program": "dft", "energy_above_hull_meV_per_atom": 54}, "notes_on_the_results": {"notes": ["The lowest orders that were compared lie within 1 meV per magnetic atom of each other, so in this method the crystal would order only below about 10 K, if at all, unless other pairs of spins couple more strongly.", "The magnetic order is undecided, since the lowest states are too close to rank with confidence. One of them has opposed spins and no net moment, and the values are for another.", "This is the lowest state found from nine collinear starts. With the full k-points, and relaxed only where that promised a gain, the best other state, in which the share of U–U pairs that are opposed is none at 6.27 Å, all at 6.94 Å and all at 9.30 Å, lies within 0.1 meV per U of it.", "The electrons with a U may settle in several states, and this is the lowest that a search found in this cell."]}}